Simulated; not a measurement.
{"conductor": "RuAl (CsCl type)", "boundary": "Σ5 (210)[001] symmetric tilt boundary", "disorientation_deg": 36.9, "guest": "P in place of Al", "series": ["The resistance that guests add to the Σ5 (210)[001] symmetric tilt boundary of RuAl (CsCl type)", "The resistance that P adds to conductors' grain boundaries"], "method": "Landauer transmission at zero bias between two semi-infinite perfect crystals, from plane-wave PAW DFT in our DFT code, in r²SCAN, PBEsol and LAK (the meta-GGA of Lebeda, Aschebrock and Kümmel), all on one structure. The junction's potential comes from a slab of 158 atoms, with about 15 Å or more of each crystal, k-points that span 38 Å or more, a Gaussian smearing of 0.1 eV and no search for lower electronic states. Each crystal's potential comes from a bulk run of its own. The plane waves fade out smoothly around 450 eV in r²SCAN, 360 eV in PBEsol and 570 eV in LAK. The conductance per area, G, is averaged over the electrons' energies at 300 K, with the atoms at rest, and is summed over 528 inequivalent k-points in r²SCAN, which the program refined. With G₁ and G₂ the perfect crystals' ballistic conductances, the specific resistance is 1/G − (1/G₁ + 1/G₂)/2, a formula that takes the arriving electrons' directions to be randomised. 1 fΩ m² is 10⁻¹⁵ Ω m². Those sizes and methods are of the cell with 2.51 guests per nm². The clean boundary has the same cutoffs, in its own repeat.", "structure_found_by": "The clean boundary is flat, ordered and at 0 K. 1,671 trials on interatomic potentials, ranked by the learned potential PET-MAD, proposed its forms, at the crystal's own composition. r²SCAN relaxed the best in a periodic bicrystal, whose boundaries are about 12 Å apart, and this is the lowest that ended soundly, or the simplest that ties with it. It was then set between two perfect crystals at r²SCAN's lattice, which were held at the offset of that bicrystal's grains, and r²SCAN relaxed the 24 Å between them again, in a slab with about 7 Å or more of each. At 0.84 guests per nm², a learned potential proposed the guest's sites, r²SCAN relaxed 7 of them, and the lowest sound one was taken. Each denser cell starts from that site in a smaller repeat, with no new search, so it needn't be the lowest form at its coverage, and whether it would form wasn't calculated. Every cell was relaxed as a bicrystal with guests at one of its two boundaries, whose grains could part and slide, and then between perfect crystals as the clean one was. The guests are an ordered array, and not a random one. The dilute guest had no moment over 0.1 μB, so no cell has spin.", "tests": "On 15 ordered grain boundaries in 11 conductors, 25 Å of each crystal in the slab changed the resistance by at most 0.5%. Relaxing a region about 10 Å thicker around each of those boundaries changed its resistance by at most 2%. As a second code, SIESTA with TBtrans repeated 200 of our smaller ordered boundaries in PBEsol, on the same structures and by the same formula. Of those, 95 had a guest, and 183 were drawn at random. It gave no result on 2 more. Our DFT code's whole resistance differed from SIESTA's by a median 1.3%, and by at most 20%. In seven null tests, in which the guest was the host's own atom in a shaken supercell, the resistance came within 1.5% of the clean boundary's, and our margin for a real change is twice that. Without the refined run, what the guests add in the main method moved by a median 0.2% of the clean boundary's resistance, and by at most 3%, in 51 cells of 19 cases. A null test at copper's coherent twin was then 3.6% off, so without that run the margin is 7% at a boundary that reflects under a tenth.", "lab_check": "We found no usable measurement of what a known amount of an impurity adds to a boundary's resistance. On elemental metals' clean boundaries this method missed its lab check, as in earlier studies, since real polycrystals resisted up to several times as much.", "the_dilute_site": {"about": "In r²SCAN, PBEsol and RPBE, on r²SCAN's structures, scaled to each method's lattice, at a fixed length and at 0 K. A negative energy favours the boundary over the guest's lowest such site in the bulk. In 20 tests, twice the area moved such an energy by about 0.04 eV on average (3 to 6% of the mean size), and by 0.2 eV at most. The lab check above isn't of these energies.", "sort": "in place of Al", "distance_from_the_boundary's_plane_A": 0.34, "segregation_energy_eV": {"r²SCAN": -0.84, "PBEsol": -0.75, "RPBE": -0.8}}, "by_coverage": [{"guests_per_nm2": 0.84, "guests'_spacing_along_their_rows_and_between_those_A": [8.9, 13.3], "doubts": ["Some of these results are doubtful; see the notes after them."], "results": {"r²SCAN": {"specific_resistance_fOhm_m2": 1.99, "conductance_per_fOhm_m2": 0.3651, "perfect_crystal's_ballistic_conductance_per_fOhm_m2": 1.34, "percent_of_channels_reflected": 72.7, "program's_estimate_of_the_k_sum's_error_in_the_conductance_percent": 0.8}, "PBEsol": {"specific_resistance_fOhm_m2": 1.87, "conductance_per_fOhm_m2": 0.3828, "perfect_crystal's_ballistic_conductance_per_fOhm_m2": 1.34, "percent_of_channels_reflected": 71.4, "program's_estimate_of_the_k_sum's_error_in_the_conductance_percent": 0.9}, "LAK": {"specific_resistance_fOhm_m2": 2.15, "conductance_per_fOhm_m2": 0.3449, "perfect_crystal's_ballistic_conductance_per_fOhm_m2": 1.33, "percent_of_channels_reflected": 74.0, "program's_estimate_of_the_k_sum's_error_in_the_conductance_percent": 0.7}}, "clean_boundary's_specific_resistance_fOhm_m2": {"r²SCAN": 1.81, "PBEsol": 1.7, "LAK": 1.95}, "added_resistance_fOhm_m2": {"r²SCAN": 0.18, "PBEsol": 0.17, "LAK": 0.2}, "added_as_percent_of_the_clean": {"r²SCAN": 10, "PBEsol": 10, "LAK": 10}, "agreement": "All 3 methods with a value have it raise the resistance, by 10%.", "in_r²SCAN": {"guest's_neighbours_within_1.25_times_its_shortest_bonds_A": {"Ru": [2.31, 2.31, 2.33, 2.33, 2.33, 2.33], "Al": [2.66, 2.73]}, "widening_over_the_clean_boundary_A": -0.02, "grains'_slide_from_the_start_A": 0.01, "largest_change_in_a_distance_under_3.5_A_from_the_start_A": 0.02, "guest's_Bader_charge_e": "left out, as the program doubted its basins"}, "notes_on_the_results": {"doubts": ["In r²SCAN and PBEsol and LAK this cell or the clean one lacks the second, refined self-consistent run, so their difference is less sure.", "In the transmission's longer slab r²SCAN leaves a force of 0.16 eV/Å on a relaxed atom."]}}, {"guests_per_nm2": 2.51, "guests'_spacing_along_their_rows_and_between_those_A": [3.0, 13.4], "doubts": ["Some of these results are doubtful; see the notes after them."], "results": {"r²SCAN": {"specific_resistance_fOhm_m2": 2.29, "conductance_per_fOhm_m2": 0.3288, "perfect_crystal's_ballistic_conductance_per_fOhm_m2": 1.34, "percent_of_channels_reflected": 75.4, "program's_estimate_of_the_k_sum's_error_in_the_conductance_percent": 0.8}, "PBEsol": {"specific_resistance_fOhm_m2": 2.15, "conductance_per_fOhm_m2": 0.345, "perfect_crystal's_ballistic_conductance_per_fOhm_m2": 1.34, "percent_of_channels_reflected": 74.3, "program's_estimate_of_the_k_sum's_error_in_the_conductance_percent": 0.8}, "LAK": {"specific_resistance_fOhm_m2": 2.48, "conductance_per_fOhm_m2": 0.3096, "perfect_crystal's_ballistic_conductance_per_fOhm_m2": 1.33, "percent_of_channels_reflected": 76.7, "program's_estimate_of_the_k_sum's_error_in_the_conductance_percent": 0.8}}, "clean_boundary's_specific_resistance_fOhm_m2": {"r²SCAN": 1.81, "PBEsol": 1.7, "LAK": 1.95}, "added_resistance_fOhm_m2": {"r²SCAN": 0.49, "PBEsol": 0.45, "LAK": 0.53}, "added_as_percent_of_the_clean": {"r²SCAN": 27, "PBEsol": 27, "LAK": 27}, "agreement": "All 3 methods with a value have it raise the resistance, by 27%.", "in_r²SCAN": {"guest's_neighbours_within_1.25_times_its_shortest_bonds_A": {"Ru": [2.28, 2.29, 2.31, 2.31, 2.31, 2.31], "Al": [2.67, 2.75]}, "widening_over_the_clean_boundary_A": -0.04, "grains'_slide_from_the_start_A": 0.01, "largest_change_in_a_distance_under_3.5_A_from_the_start_A": 0.12, "guest's_Bader_charge_e": "left out, as the program doubted its basins"}, "notes_on_the_results": {"doubts": ["In r²SCAN and PBEsol and LAK this cell or the clean one lacks the second, refined self-consistent run, so their difference is less sure.", "In the transmission's longer slab r²SCAN leaves a force of 0.16 eV/Å on a relaxed atom."]}}], "the_boundary": {"about": "In r²SCAN, for the clean boundary in the periodic bicrystal. A bond joins unlike atoms within 3.23 Å. An atom is disturbed if its neighbours lie, as a root mean square, over a tenth of the shortest bond from their places in either grain.", "lattice_constants_A": [2.983, 2.983, 2.983], "energy_J_m2": 1.198, "excess_volume_A3_per_A2": 0.22, "repeat's_area_A2": 39.8, "the_boundary's_plane_is": "no mirror or glide plane", "disturbed_atoms_per_nm2": 40.2, "net_bonds_missing_per_nm2": 15.1, "shortest_distances_A": {"bicrystal": {"Al–Al": 2.62, "Al–Ru": 2.42, "Ru–Ru": 2.56}, "bulk": {"Al–Al": 2.98, "Al–Ru": 2.58, "Ru–Ru": 2.98}}}, "structure_at_2.51_guests_per_nm2": {"guest's_place_among_the_atoms_between_counted_from_0": 36, "repeat_in_the_plane_A": [[2.983, 0.0, 0.0], [0.0, 13.3405, 0.0]], "lower_crystal": {"fills_the_heights_below_A": -0.251, "vectors_A": [[2.983, 0.0, 0.0], [0.0, 6.6703, 0.0], [0.0, -2.6681, 1.3341]], "atoms_A": [["Ru", 0.001, 11.815, 3.417], ["Al", 1.493, 11.148, 5.419]]}, "atoms_between_A": [["Al", 1.493, 8.482, 0.077], ["Al", 1.493, 1.808, 0.081], ["Ru", 0.001, 3.809, 0.74], ["Ru", 0.001, 10.483, 0.747], ["Al", 1.493, 5.816, 1.414], ["Al", 1.493, 12.476, 1.43], ["Ru", 0.001, 1.137, 2.081], ["Ru", 0.001, 7.823, 2.075], ["Al", 1.493, 3.149, 2.736], ["Al", 1.493, 9.823, 2.747], ["Ru", 0.001, 11.812, 3.449], ["Ru", 0.001, 5.154, 3.411], ["Al", 1.493, 0.475, 4.096], ["Al", 1.493, 7.172, 4.063], ["Ru", 0.001, 9.181, 4.755], ["Ru", 0.001, 2.486, 4.729], ["Al", 1.493, 11.137, 5.508], ["Al", 1.493, 4.486, 5.411], ["Ru", 0.001, 6.521, 6.048], ["Ru", 0.001, 13.141, 6.1], ["Al", 1.493, 1.818, 6.716], ["Al", 1.493, 8.515, 6.729], ["Ru", 0.001, 3.802, 7.41], ["Ru", 0.001, 10.443, 7.567], ["Al", 1.493, 5.815, 7.951], ["Al", 1.493, 12.464, 8.079], ["Ru", 0.001, 1.143, 8.728], ["Ru", 0.001, 7.772, 8.799], ["Al", 1.493, 3.091, 9.414], ["Al", 1.493, 9.706, 9.593], ["Ru", 0.001, 5.18, 9.934], ["Ru", 0.001, 11.829, 10.266], ["Al", 1.493, 0.603, 10.576], ["Ru", 1.493, 7.123, 10.782], ["Ru", 0.001, 2.484, 11.712], ["Al", 1.493, 4.549, 11.781], ["P", 1.492, 11.223, 11.887], ["Ru", 0.001, 9.476, 12.091], ["Al", 1.493, 7.547, 13.159], ["Al", 1.493, 0.922, 13.135], ["Ru", 0.001, 12.124, 13.397], ["Ru", 0.001, 5.467, 13.515], ["Al", 1.492, 3.498, 14.294], ["Al", 1.492, 10.125, 14.324], ["Ru", 0.001, 1.519, 14.939], ["Ru", 0.001, 8.182, 14.989], ["Al", 1.493, 6.155, 15.605], ["Al", 1.493, 12.854, 15.611], ["Ru", 0.001, 10.886, 16.237], ["Ru", 0.001, 4.192, 16.257], ["Al", 1.493, 8.892, 16.974], ["Al", 1.493, 2.213, 16.957], ["Ru", 0.001, 6.873, 17.607], ["Ru", 0.001, 0.211, 17.6], ["Al", 1.493, 4.871, 18.259], ["Al", 1.493, 11.55, 18.253], ["Ru", 0.001, 9.558, 18.949], ["Ru", 0.001, 2.88, 18.947], ["Al", 1.493, 7.543, 19.605], ["Al", 1.493, 0.867, 19.602], ["Ru", 0.001, 12.207, 20.269], ["Ru", 0.001, 5.536, 20.274], ["Al", 1.493, 10.209, 20.954], ["Al", 1.493, 3.536, 20.952], ["Ru", 0.001, 1.529, 21.608], ["Ru", 0.001, 8.201, 21.608], ["Al", 1.493, 12.866, 22.27], ["Al", 1.493, 6.198, 22.272], ["Ru", 0.001, 4.196, 22.956], ["Ru", 0.001, 10.867, 22.957]], "upper_crystal": {"fills_the_heights_above_A": 23.275, "vectors_A": [[-2.983, 0.0, 0.0], [0.0, -6.6703, 0.0], [0.0, 2.6681, 1.3341]], "atoms_A": [["Ru", 2.984, 1.534, 14.937], ["Al", 1.493, 2.201, 16.938]]}}, "run_times": ["r²SCAN relaxation between two leads, in our DFT code (110 atoms): 31 s on one H200.", "r²SCAN relaxation of a bicrystal and its third vector, in our DFT code, 2 runs (204 atoms): 55 to 171 s each on 32 vCPUs (AMD EPYC).", "r²SCAN relaxation between two leads, in our DFT code, 2 runs (110 to 330 atoms): 153 to 1,178 s each on 32 vCPUs (AMD EPYC 9755, Intel Xeon).", "r²SCAN transmission in our DFT code (474 atoms): 583 s on one H100.", "PBEsol transmission in our DFT code (474 atoms): 507 s on one H100.", "LAK transmission in our DFT code (474 atoms): 1,281 s on one H100.", "r²SCAN transmission in our DFT code, 2 runs (158 atoms): 1,323 to 1,518 s each on 32 vCPUs (AMD EPYC, Intel Xeon).", "PBEsol transmission in our DFT code, 2 runs (158 atoms): 1,074 to 1,991 s each on 32 vCPUs (AMD EPYC 9755).", "LAK transmission in our DFT code, 2 runs (158 atoms): 971 to 1,886 s each on 32 vCPUs (AMD EPYC, AMD EPYC 9755).", "r²SCAN relaxation of a bicrystal and its third vector, in our DFT code, 2 runs (68 atoms): 99 to 103 s each on 16 vCPUs (Intel Xeon 6975P-C, Intel Xeon Platinum 8488C)."]}